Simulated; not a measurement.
{"material": "amorphous In₄₀Ga₃₂Zn₂₈ oxide", "family": "amorphous oxide semiconductors", "design": {"base": "Ga", "second": "In", "second_percent": 40, "third": "Zn", "third_percent": 28, "fourth": null, "fourth_percent": 0}, "nominal_atomic_percent": {"Ga": 13.56, "In": 16.95, "O": 57.63, "Zn": 11.86}, "method": "One cell of this glass, which learned potentials quenched from the melt and DFT then relaxed. One cell's values scatter about the glass's. Springs kept the hot anions from pairing. So fast a quench leaves more disorder than a real glass has, and the composition may really crystallise or unmix. VASP then calculated the cells in r²SCAN+rVV10 at one k-point, without spin. A cell counts as relaxed if no force is over 0.15 eV/Å. A learned potential proposes how the ions follow a strain or a field, and directions in which it slides are pinned. That can leave one cell's modulus a fifth too high. The moduli are Voigt's averages, an upper bound. Neighbours are counted within 1.32 times the cation's usual distance to its three nearest anions, and their means are over the cations. The mean bond length averages each kind of bond's median. The formation energy is from the elements' crystals and molecules, whose runs had their own cutoff and k-meshes, with no correction. The electrons' responses are plain r²SCAN's. ε∞ is from our DFT code, by perturbation theory on a 3×3×3 mesh, with the cells as VASP had relaxed them. The ions' part of κ is VASP's, with Born charges from a finite field at one k-point. The spectrum is VASP's, of independent electrons on a 3×3×3 mesh, with the empty bands raised by HSE06's shift. Tauc's line is fitted where α is 30,000 to 200,000 per cm, and no gap is given where it ends well below the cells' lowest transitions. The index is at 633 nm, from our DFT code's ε∞, with that spectrum's dispersion.", "check_against_measurements": {"summary": "Against measurements on dense films and bulk glasses of oxides and oxynitrides, this method's mean error, and its root-mean-square error in a change, were: density 1% low and 5% (45 cases); Young's modulus 18% low and 21% (29 cases); index 1% high and 3% (34 cases); dielectric constant κ 3% low and 37% (76 cases); Tauc gap 13% low and 23% (31 cases, and 1 with no value). Over amorphous materials of all sorts, they were 1% high and 2% for 50 bond lengths, and 1% high and 13% for 53 coordination numbers. No formation energy or thermal conductivity was compared. Those cases had ε∞ from VASP's finite field at one k-point, so the index and κ with our DFT code's ε∞ haven't been compared with measurements.", "properties": {"density": {"bar": "met", "least_change_taken_as_resolved": "12%"}, "Young's modulus": {"bar": "missed, with an error in a change of 21% (23% among films), against a bar of 11% and 64% for predicting no change", "least_change_taken_as_resolved": "26%"}, "refractive index": {"bar": "missed, with an error in a change of 4.1% among films, against a bar of 3.5% and 19% for predicting no change", "least_change_taken_as_resolved": "7%"}, "dielectric constant κ": {"bar": "missed, with an error in a change of 37% (45% among films), against a bar of 15% and 90% for predicting no change", "least_change_taken_as_resolved": "57%"}, "mean bond length": {"bar": "missed, with an error in a change of 2.7% among films, against a bar of 2% and 22% for predicting no change", "least_change_taken_as_resolved": "4%"}, "mean coordination number": {"bar": "missed, with an error in a change of 13% (15% among films), against a bar of 10% and 69% for predicting no change", "least_change_taken_as_resolved": "17%"}}}, "atoms_in_the_cell": {"Ga": 14, "In": 16, "O": 57, "Zn": 12}, "density_g_per_cm3": 6.198, "youngs_modulus_gpa": 109.088, "mean_coordination": 4.929, "mean_bond_length_angstrom": 2.048, "formation_energy_ev_per_atom": -1.804, "static_dielectric_constant": 16.494, "refractive_index": 2.107, "bulk_modulus_gpa": 103.925, "shear_modulus_gpa": 41.163, "electronic_dielectric_constant": 4.22, "hse06_gap_between_levels_at_gamma_ev": 2.54, "failures": [], "structure_from_the_learned_potential": {"cubic_cell_side_angstrom": 10.685, "positions_angstrom": {"Ga": [[2.009, 3.63, 5.7], [7.678, 1.632, 2.616], [0.054, 5.784, 10.15], [6.126, 9.888, 8.64], [8.692, 6.029, 7.726], [1.29, 9.49, 6.237], [2.274, 3.416, 0.964], [6.659, 2.333, 7.996], [9.201, 8.695, 6.926], [1.535, 0.88, 3.294], [9.639, 9.912, 3.915], [5.061, 3.719, 5.806], [4.224, 5.033, 2.867], [2.712, 1.243, 9.075]], "In": [[3.832, 0.765, 5.952], [0.356, 3.46, 8.761], [3.727, 8.656, 3.616], [5.501, 1.989, 0.022], [6.576, 9.468, 2.107], [5.261, 7.07, 0.313], [6.293, 6.785, 5.075], [6.695, 10.293, 5.249], [0.517, 8.348, 1.793], [10.045, 3.69, 2.202], [0.783, 9.146, 9.269], [10.476, 0.898, 0.623], [8.96, 0.482, 8.53], [9.54, 6.585, 4.706], [8.311, 3.55, 5.41], [3.228, 9.998, 0.641]], "O": [[0.533, 10.655, 4.83], [6.561, 4.719, 6.046], [5.393, 10.07, 6.937], [4.453, 5.812, 9.57], [10.549, 10.064, 7.513], [5.24, 0.82, 4.445], [1.9, 7.782, 3.192], [7.368, 6.348, 9.029], [9.906, 7.45, 8.343], [7.901, 9.311, 8.288], [6.182, 0.898, 1.672], [1.611, 0.311, 10.253], [10.037, 1.88, 9.502], [8.378, 4.847, 1.217], [8.029, 7.302, 6.291], [9.441, 4.828, 9.099], [8.677, 9.948, 5.596], [0.582, 4.239, 0.383], [5.124, 8.488, 9.242], [4.314, 6.484, 4.074], [10.036, 7.137, 0.451], [0.164, 10.42, 2.378], [2.023, 8.356, 7.7], [4.625, 8.693, 1.565], [7.137, 3.045, 3.625], [2.474, 3.025, 9.59], [8.935, 2.085, 1.407], [6.374, 3.419, 9.467], [1.654, 5.423, 5.284], [3.494, 4.298, 6.745], [2.589, 4.895, 2.092], [8.194, 2.071, 7.019], [4.429, 3.646, 4.082], [5.206, 2.235, 6.889], [6.834, 0.842, 9.188], [3.985, 2.659, 1.317], [7.262, 7.963, 0.834], [3.072, 0.011, 2.668], [5.512, 5.44, 1.648], [4.254, 0.51, 9.873], [10.364, 5.527, 3.09], [2.321, 2.017, 4.734], [0.77, 2.898, 6.841], [7.986, 10.613, 3.261], [3.044, 9.433, 5.474], [2.468, 0.527, 7.447], [1.119, 2.221, 1.96], [9.523, 8.194, 3.174], [1.899, 8.412, 0.208], [1.311, 5.498, 8.692], [5.926, 8.726, 4.049], [9.466, 5.103, 6.285], [9.793, 2.624, 4.235], [7.679, 6.129, 3.672], [0.088, 7.955, 5.844], [4.812, 7.078, 6.635], [9.693, 9.848, 10.28]], "Zn": [[1.532, 5.912, 3.347], [8.578, 6.736, 1.887], [3.366, 6.144, 5.789], [3.92, 8.7, 7.371], [5.644, 6.573, 8.266], [4.488, 1.836, 3.015], [7.717, 4.647, 10.129], [0.017, 1.649, 5.643], [8.534, 8.165, 9.933], [0.892, 6.705, 7.208], [3.188, 4.729, 8.757], [6.998, 4.637, 2.569]]}}, "structure_relaxed_by_dft": {"cubic_cell_side_angstrom": 10.651, "positions_angstrom": {"Ga": [[1.988, 3.618, 5.679], [7.641, 1.626, 2.602], [0.052, 5.78, 10.091], [6.085, 9.876, 8.631], [8.655, 6.012, 7.703], [1.306, 9.483, 6.239], [2.264, 3.41, 0.942], [6.647, 2.345, 7.959], [9.18, 8.674, 6.908], [1.534, 0.882, 3.296], [9.624, 9.882, 3.907], [5.054, 3.701, 5.784], [4.209, 5.02, 2.841], [2.691, 1.213, 9.024]], "In": [[3.814, 0.758, 5.919], [0.355, 3.453, 8.731], [3.721, 8.634, 3.6], [5.481, 2.0, 0.012], [6.563, 9.436, 2.117], [5.263, 7.045, 0.307], [6.271, 6.787, 5.06], [6.687, 10.285, 5.252], [0.504, 8.319, 1.774], [10.023, 3.678, 2.188], [0.774, 9.069, 9.242], [10.452, 0.89, 0.626], [8.93, 0.471, 8.524], [9.516, 6.569, 4.683], [8.296, 3.567, 5.377], [3.233, 9.946, 0.625]], "O": [[0.544, 10.641, 4.826], [6.557, 4.705, 6.071], [5.369, 10.052, 6.92], [4.43, 5.795, 9.546], [10.52, 10.043, 7.513], [5.24, 0.83, 4.429], [1.887, 7.78, 3.18], [7.344, 6.363, 9.029], [9.895, 7.419, 8.324], [7.863, 9.282, 8.262], [6.154, 0.886, 1.648], [1.61, 0.277, 10.222], [10.023, 1.866, 9.474], [8.358, 4.824, 1.228], [7.999, 7.283, 6.281], [9.39, 4.8, 9.057], [8.668, 9.952, 5.595], [0.571, 4.225, 0.369], [5.082, 8.471, 9.237], [4.295, 6.474, 4.054], [9.989, 7.118, 0.445], [0.173, 10.38, 2.372], [2.015, 8.292, 7.669], [4.619, 8.658, 1.57], [7.11, 3.024, 3.643], [2.463, 2.997, 9.544], [8.903, 2.079, 1.392], [6.345, 3.443, 9.423], [1.611, 5.44, 5.31], [3.481, 4.295, 6.712], [2.57, 4.898, 2.069], [8.179, 2.054, 6.965], [4.43, 3.638, 4.055], [5.166, 2.218, 6.882], [6.829, 0.863, 9.172], [3.979, 2.669, 1.299], [7.232, 7.933, 0.844], [3.08, 0.023, 2.65], [5.51, 5.419, 1.627], [4.256, 0.501, 9.811], [10.34, 5.515, 3.071], [2.349, 2.025, 4.7], [0.763, 2.868, 6.821], [7.97, 10.581, 3.254], [3.049, 9.401, 5.448], [2.429, 0.473, 7.398], [1.117, 2.213, 1.949], [9.476, 8.165, 3.163], [1.908, 8.346, 0.206], [1.31, 5.469, 8.646], [5.919, 8.709, 4.055], [9.467, 5.095, 6.265], [9.788, 2.637, 4.22], [7.652, 6.083, 3.687], [0.073, 7.958, 5.81], [4.807, 7.07, 6.614], [9.655, 9.804, 10.268]], "Zn": [[1.539, 5.909, 3.343], [8.547, 6.706, 1.89], [3.354, 6.147, 5.772], [3.906, 8.671, 7.385], [5.626, 6.518, 8.228], [4.444, 1.807, 2.992], [7.692, 4.641, 10.113], [10.57, 1.611, 5.687], [8.478, 8.131, 9.908], [0.894, 6.636, 7.12], [3.185, 4.704, 8.713], [6.969, 4.599, 2.565]]}}, "run_times": ["r²SCAN response to a field in our DFT code, 4 runs (97 to 99 atoms): 27 to 30 s each on one H100."]}